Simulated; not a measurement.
{"formula": "NiRh2Cu", "space_group": "I-4m2", "property": "relaxed structure and formation energy", "method": {"name": "r²SCAN", "program": "dft", "known_error": "On magnetic metals in our tests, it missed measured formation enthalpies by 0.08 eV per atom and volumes by 2% on average. Its competing phases and elements may have used any of our builds. Put on one zero, their energies agreed within 0.13 meV per atom in nine of ten, but about one magnetic run in fifty ended in another state."}, "notes": ["A learned potential took the relaxation's first steps, and DFT finished it. No distortion of lower symmetry was looked for, except any that an order of spins or orbitals brings, so the crystal may be unstable against one.", "The hull is built from a list of measured and predicted phases of these elements, in the same method. Most of those were relaxed by a learned potential and then loosely by DFT, which in a few left the potential's cell as it was.", "In our tests the cohesive energies of 22 transition metals missed by 0.4 eV per atom on average, and a compound carries its elements' errors in proportion.", "The states at the Fermi level are averaged over about 0.1 eV.", "A label such as Rh1 counts that element's sites, in the structure's order.", "The formation energy is relative to ferromagnetic fcc Ni, fcc Rh and fcc Cu.", "Our list of phases has no other structure of this formula, so none was compared."], "caution": "Some of these results are doubtful; see the notes after them.", "values": {"formation_energy_eV_per_atom": 0.051, "energy_above_hull_meV_per_atom": 52, "cohesive_energy_eV_per_atom": 4.81, "band_gap_eV": 0.0, "states_at_fermi_level_per_eV_per_atom": 1.18, "unenhanced_sommerfeld_coefficient_mJ_per_K2_per_mol_of_atoms": 2.79, "density_g_per_cm3": 10.95, "volume_Å3_per_atom": 12.44, "magnetic_order": "antiferromagnetic", "kind_of_order_is_decided_in_this_method": false, "net_moment_μB_per_formula_unit": 0.0, "dimensions_of_bonding": 3, "is_polar": false, "nearest_neighbours_Å": {"Ni–Rh": 2.58, "Rh–Cu": 2.58}, "neighbours": {"Ni": "8 Rh (4 at 2.58 and 4 at 2.61 Å) and 4 Cu at 2.61 Å [cuboctahedron]", "Rh1": "4 Ni at 2.58 Å, 4 Rh at 2.61 Å and 4 Cu at 2.61 Å [cuboctahedron]", "Rh2": "4 Cu at 2.58 Å, 4 Ni at 2.61 Å and 4 Rh at 2.61 Å [cuboctahedron]", "Cu": "8 Rh (4 at 2.58 and 4 at 2.61 Å) and 4 Ni at 2.61 Å [cuboctahedron]"}, "shortest_distances_of_other_pairs_Å": {"Ni–Ni": 3.65, "Cu–Cu": 3.65}, "lowest_mixture_of_other_formulas": [{"formula": "Rh", "share_of_atoms": 0.438}, {"formula": "Ni4Rh", "space_group": "I4/m", "share_of_atoms": 0.312, "formation_energy_eV_per_atom": -0.002, "structure_is_from": "Alexandria"}, {"formula": "Cu", "share_of_atoms": 0.25}], "energy_above_that_mixture_meV_per_atom": 52}, "structure": {"cell": {"a": 3.654, "c": 7.453}, "sites": [["Ni", "2a", 0, 0, 0], ["Rh", "2b", 0, 0, 0.5], ["Rh", "2c", 0, 0.5, 0.25], ["Cu", "2d", 0, 0.5, 0.75]], "relaxed_in": "r²SCAN", "before_relaxation": {"source": "a calculated one from the Alexandria database", "space_group": "I-4m2", "cell": {"a": 3.701, "c": 7.538}, "sites": [["Ni", "2a", 0, 0, 0], ["Rh", "2b", 0, 0, 0.5], ["Rh", "2c", 0, 0.5, 0.25], ["Cu", "2d", 0, 0.5, 0.75]]}}, "notes_on_the_results": {"notes": ["The magnetic order is undecided, since the lowest states are too close to rank with confidence. Only some starts reach its moments, and DFT often gives such a metal moments that the real one lacks, so this one's may not be real."]}, "run_times": {"relaxation_and_ground_state": ["The learned potential PET-OMat, first guess at the structure, which DFT may not use (4 atoms): 9 s on 4 vCPUs (AMD EPYC).", "r²SCAN single point, 12 runs: from 7 s (4 atoms, 864 k-points, light settings) to 36 s (8 atoms, 432 k-points, spin-polarised, light settings) on 4 vCPUs (AMD EPYC), summing to 3.2 min.", "r²SCAN single point, 3 runs (8 atoms, spin-polarised): from 18 s (432 k-points, light settings) to 44 s (2,400 k-points) on 16 vCPUs (AMD EPYC), summing to 82 s.", "r²SCAN relaxation (4 atoms, 800 k-points, 5 steps): 12 s on 4 vCPUs (AMD EPYC).", "r²SCAN relaxation, 3 runs: from 15 s (4 atoms, 4,800 k-points, 5 steps) to 74 s (8 atoms, 2,400 k-points, spin-polarised, 5 steps) on 16 vCPUs (AMD EPYC), summing to 1.8 min.", "r²SCAN single point with band energies, 2 runs (8 atoms, 2,400 k-points, bands at 307 k-points, spin-polarised): 64 to 65 s each on 16 vCPUs (AMD EPYC).", "Together these used 98 vCPU-minutes."]}}